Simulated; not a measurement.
{"formula": "CuInSe2", "space_group": "I-42d", "property": "the electronic and static permittivities, Born charges and optical vibrations at Γ", "method": {"name": "the dielectric response, starting from the crystal as relaxed in r²SCAN+D3", "program": "our DFT code", "as_run": ["Our DFT code calculated the response to a field and the vibrations at Γ by perturbation theory in r²SCAN+D3, for the relaxed crystal. The k-mesh may be coarse for the vibrations. It wasn't refined further, since a small error in their forces would change the static permittivity by under 4%."], "in_general": "Perturbation theory gives the electronic permittivity and, except in most magnets, the Born charges. Where it can't take the ground state's functional, another stands in. Harmonic vibrations give the ions' part. Against measurements, r²SCAN's electronic permittivity was typically 5% off (HSE06's 2%), at worst 31% high or 66% low, and the top frequency 3%. Across 120 crystals, r²SCAN's static permittivity was typically 4% off below 20, and 21% above. Our DFT code gives the electrons' response and force constants. A repeat uses VASP. Our own scripts take slopes where runs give only forces or Berry phases, impose symmetry and sum rules, find the modes, and apply Gonze and Lee's formulas.", "caveats": ["In our tests r²SCAN's ε∞ was 7% above measurement in GaAs, but 29% in Cu₂O, whose band edge has d states."]}, "caution": "Some of these results are doubtful; see the notes after them.", "structure": {"cell": {"a": 5.771, "c": 11.609}, "sites": [["Cu", "4a", 0, 0, 0], ["In", "4b", 0, 0, 0.5], ["Se", "8d", 0.2198, 0.25, 0.125]], "relaxed_in": "r²SCAN+D3", "starting_structure": "a measured one from the Crystallography Open Database"}, "values": {"electronic_permittivity": null, "static_permittivity": null, "refractive_index": null, "birefringence": null, "lowest_optical_vibration_at_Γ_in_cm⁻¹": null, "highest_vibration_at_Γ_without_the_longitudinal_shift_in_cm⁻¹": null, "highest_vibration_at_Γ_with_the_longitudinal_shift_in_cm⁻¹": null}, "notes_on_the_results": {"notes": ["Our DFT code calculated the response to a field and the vibrations at Γ by perturbation theory in r²SCAN+D3, for the relaxed crystal. The k-mesh may be coarse for the vibrations. It wasn't refined further, since a small error in their forces would change the static permittivity by under 4%.", "This tool's values are printed only as calculated, and are too unsure to count as results. In r²SCAN+D3 the gap is only 0.08 eV, which is under the limit that we set for relying on the response to a field. The response to a field didn't converge with the k-points. Our DFT code puts the error of ε∞ at 21.", "Electronic permittivity ε∞, with the ions held: 12.06 in the plane of a and b and 12.01 along c, with a mean of 12.04. Well below the gap and above the vibrations, the mean gives a refractive index of 3.470, and the birefringence is 0.007, with the lower index for a field along c. In r²SCAN+D3, whose gaps are usually too narrow, the least direct gap is only 0.08 eV, so the index and the figures that follow from it may be too large. In our tests r²SCAN's ε∞ was 7% above measurement in GaAs, but 29% in Cu₂O, whose band edge has d states.", "Born charges in e, as means over directions: Cu +1.07, In +2.86, Se −1.97 (principal values −2.82, −1.69 and −1.39).", "Static permittivity, with the ions free and the cell held: 14.6 in the plane of a and b and 15.4 along c, with a mean of 14.8. Of the 2.80 that the ions add to the mean, 0.85 comes from the vibration at 184 cm⁻¹ (kinetic energy 58% Se and 33% Cu), 0.79 from that at 182 cm⁻¹ (51% Se, 37% Cu and 12% In) and 0.79 from that at 206 cm⁻¹ (61% Se and 34% In). The polar vibrations' mean frequency, weighted by what each adds and taken over inverse squares, is 191 cm⁻¹. That leaves out those under 140 cm⁻¹, which together add only 0.10.", "Optical vibrations at Γ, without the longitudinal shift, in cm⁻¹: 56* (×2), 65*, 71* (×2), 78, 140* (×2), 155, 175, 176, 182*, 184* (×2), 190, 206* (×2), 210* (×2), 213*, 217. Those marked * are infrared-active. The lowest one's kinetic energy is 42% Cu, 34% Se and 24% In, and the highest one's 68% Se and 28% In. With the field that a long polar wave brings, the highest frequency in any direction is 223 cm⁻¹."], "on_the_method": {"caveats": ["This tool's values are printed only as calculated, and are too unsure to count as results.", "In r²SCAN+D3, whose gaps are usually too narrow, the least direct gap is only 0.08 eV, so the index and the figures that follow from it may be too large."]}}, "run_times": {"this_calculation": ["Our DFT code, r²SCAN+D3 DFPT Γ-point phonons, permittivity and Born charges with their ground state (8 atoms, 200 k-points, 800-point k-mesh for the field's response in a reduced basis): 6.4 min on 16 vCPUs (AMD EPYC).", "Our DFT code, r²SCAN+D3 DFPT permittivity and Born charges with their ground state (8 atoms, 800 k-points, 1,920-point k-mesh for the field's response in a reduced basis): 8.2 min on 32 vCPUs (AMD EPYC).", "Together these used 6.1 vCPU-hours."]}}